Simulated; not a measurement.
{"formula": "NH4V3O8", "space_group": "P2_1/m", "property": "orbital make-up of the electronic states", "method": {"name": "r²SCAN+rVV10, with Löwdin's projections of the states", "program": "our DFT code", "known_error": "In our tests on 61 crystals, our DFT code and VASP agreed within 0.05 eV on a centre and 1 point on a share nine times in ten, but another choice of orbitals often changes a share by 10 to 60% of itself, and typically moves a centre by 0.1 eV, or by 0.3 for an early metal's d and 0.7 for a metal's p."}, "notes": ["Our DFT code projects the states on free atoms' orbitals, made orthogonal by Löwdin's method, and our own script averages over energy, so counts and shares are approximate.", "A shell's centre is the mean energy of the middle 80% of its filled states, over all its element's atoms, and its marks are the means around their 10% and 90% points. Its count includes its share of the bonds, so a formally empty shell has one too.", "What a shell has below the lowest energy that is counted, as in the 2s bands of N, O and F, is left out, so its count can be short.", "Energies are from the valence-band top, and states are counted down to −12 eV. A shell may have gaps between its marks, so its centre is a mean and needn't be a level. Weight in a distant band can pull a mark far out, and the centre too.", "The shares of the highest filled and the lowest empty state are means over any states that are degenerate with them. Those within 0.3 eV can differ, since a flatter band nearby can outweigh that state.", "The rest of the states lies in shells that aren't named, such as most elements' outer s, or in no orbital, as between the atoms. Most metals' empty p shells aren't projected on, so their neighbours' counts and shares take in part of that weight.", "The remaining notes are on the crystal's structure and ground state.", "In our tests on thirteen oxides of pentavalent V, the gap in r²SCAN was from 13% narrower than the measured one to 30% wider, and more often wider."], "values": {"filled_shells": {"N 2p": {"electrons_per_atom": 4.2, "centre_eV": -6.72, "lower_mark_eV": -7.0, "upper_mark_eV": -5.2}, "H 1s": {"electrons_per_atom": 0.4, "centre_eV": -6.74, "lower_mark_eV": -7.0, "upper_mark_eV": -6.3}, "V 3d": {"electrons_per_atom": 2.9, "centre_eV": -3.15, "lower_mark_eV": -4.7, "upper_mark_eV": -1.4}, "O 2p": {"electrons_per_atom": 4.7, "centre_eV": -2.23, "lower_mark_eV": -4.4, "upper_mark_eV": -0.5}}, "shares_within_0.3_eV_of_the_valence_band_top_percent": {"O 2p": 95, "V 3d": 4, "the rest": 1}, "shares_within_0.3_eV_of_the_conduction_band_bottom_percent": {"V 3d": 82, "O 2p": 16, "the rest": 2}, "shares_of_the_highest_filled_state_percent": {"O 2p": 93, "V 3d": 6, "the rest": 1}, "shares_of_the_lowest_empty_state_percent": {"V 3d": 85, "O 2p": 13, "the rest": 2}}, "structure": {"cell": {"a": 4.939, "b": 8.388, "c": 7.86, "beta": 98.58}, "sites": [["N", "2e", 0.0881, 0.25, 0.4219], ["H", "2e", 0.167, 0.25, 0.5514], ["H", "2e", 0.2516, 0.25, 0.3561], ["H", "4f", 0.0332, 0.6522, 0.6105], ["V", "2e", 0.0671, 0.25, 0.9258], ["V", "4f", 0.4498, 0.5536, 0.1838], ["O", "2e", 0.3985, 0.25, 0.7455], ["O", "2e", 0.8722, 0.25, 0.0695], ["O", "4f", 0.1256, 0.5993, 0.2302], ["O", "4f", 0.3156, 0.0882, 0.9963], ["O", "4f", 0.4105, 0.5649, 0.6702]], "relaxed_in": "r²SCAN+rVV10", "starting_structure": "a measured one from the Crystallography Open Database"}, "ground_state": {"method": "r²SCAN+rVV10", "program": "our DFT code", "energy_above_hull_meV_per_atom": 24, "magnetic_order": "none"}, "run_times": {"this_property": ["Our DFT code, r²SCAN+rVV10 single point with density of states (32 atoms, 60 k-points, 588-point k-mesh for the density of states): 47 s on 16 vCPUs (AMD EPYC)."]}}